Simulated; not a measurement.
{"material": "amorphous Si₆₅Ca₂₅B₁₀ oxide", "family": "silicate glasses and oxynitrides", "design": {"base": "Si", "second": "Ca", "second_percent": 25, "third": "B", "third_percent": 10, "fourth": null, "fourth_percent": 0, "nitrogen": 0}, "nominal_atomic_percent": {"B": 3.7, "Ca": 9.26, "O": 62.96, "Si": 24.07}, "method": "One cell of this glass, which learned potentials quenched from the melt and DFT then relaxed. One cell's values scatter about the glass's. Springs kept the hot anions from pairing. So fast a quench leaves more disorder than a real glass has, and the composition may really crystallise or unmix. VASP then calculated the cells in r²SCAN+rVV10 at one k-point, without spin. A cell counts as relaxed if no force is over 0.15 eV/Å. A learned potential proposes how the ions follow a strain or a field, and directions in which it slides are pinned. That can leave one cell's modulus a fifth too high. The moduli are Voigt's averages, an upper bound. Neighbours are counted within 1.32 times the cation's usual distance to its three nearest anions, and their means are over the cations. The mean bond length averages each kind of bond's median. The formation energy is from the elements' crystals and molecules, whose runs had their own cutoff and k-meshes, with no correction. The electrons' responses are plain r²SCAN's. The spectrum is of independent electrons on a finer mesh, with the empty bands raised by HSE06's shift. Tauc's line is fitted where α is 30,000 to 200,000 per cm, and no gap is given where it ends well below the cells' lowest transitions. The index is at 633 nm, from ε∞ in a finite field, with that spectrum's dispersion.", "check_against_measurements": {"summary": "Against measurements on dense films and bulk glasses of oxides and oxynitrides, this method's mean error, and its root-mean-square error in a change, were: density 1% low and 5% (45 cases); Young's modulus 18% low and 21% (29 cases); index 1% high and 3% (34 cases); dielectric constant κ 3% low and 37% (76 cases); Tauc gap 13% low and 23% (31 cases, and 1 with no value). Over amorphous materials of all sorts, they were 1% high and 2% for 50 bond lengths, and 1% high and 13% for 53 coordination numbers. No formation energy or thermal conductivity was compared.", "properties": {"density": {"bar": "met", "least_change_taken_as_resolved": "12%"}, "Young's modulus": {"bar": "missed, with an error in a change of 21% (23% among films), against a bar of 11% and 64% for predicting no change", "least_change_taken_as_resolved": "26%"}, "refractive index": {"bar": "missed, with an error in a change of 4.1% among films, against a bar of 3.5% and 19% for predicting no change", "least_change_taken_as_resolved": "7%"}, "dielectric constant κ": {"bar": "missed, with an error in a change of 37% (45% among films), against a bar of 15% and 90% for predicting no change", "least_change_taken_as_resolved": "57%"}, "Tauc gap": {"bar": "missed, with an error in a change of 23%, against a bar of 9% and 39% for predicting no change", "least_change_taken_as_resolved": "26%"}, "mean bond length": {"bar": "missed, with an error in a change of 2.7% among films, against a bar of 2% and 22% for predicting no change", "least_change_taken_as_resolved": "4%"}, "mean coordination number": {"bar": "missed, with an error in a change of 13% (15% among films), against a bar of 10% and 69% for predicting no change", "least_change_taken_as_resolved": "17%"}}}, "atoms_in_the_cell": {"B": 4, "Ca": 9, "O": 63, "Si": 24}, "density_g_per_cm3": 2.483, "youngs_modulus_gpa": 60.522, "mean_coordination": 4.324, "mean_bond_length_angstrom": 1.854, "formation_energy_ev_per_atom": -3.006, "static_dielectric_constant": 5.662, "refractive_index": 1.552, "tauc_gap_ev": 6.559, "bulk_modulus_gpa": 43.378, "shear_modulus_gpa": 23.875, "electronic_dielectric_constant": 2.376, "hse06_gap_between_levels_at_gamma_ev": 5.367, "failures": [], "structure_from_the_learned_potential": {"cubic_cell_side_angstrom": 11.202, "positions_angstrom": {"B": [[0.616, 2.345, 3.782], [4.149, 2.051, 4.931], [9.781, 0.149, 0.614], [10.26, 4.78, 0.107]], "Ca": [[7.913, 2.169, 0.226], [3.627, 8.253, 9.238], [1.851, 3.87, 1.088], [6.175, 9.466, 6.739], [7.059, 10.503, 2.413], [5.217, 5.332, 10.232], [2.068, 8.982, 4.265], [1.51, 5.411, 4.835], [10.86, 6.703, 2.58]], "O": [[4.56, 1.353, 3.807], [2.226, 2.059, 7.848], [10.336, 8.098, 9.178], [5.086, 5.958, 5.844], [1.792, 9.409, 10.837], [0.137, 7.467, 4.763], [5.046, 2.936, 5.506], [7.867, 8.859, 8.614], [4.899, 9.698, 2.435], [4.408, 7.041, 2.587], [2.71, 7.248, 0.474], [9.088, 8.706, 4.17], [8.857, 0.386, 1.501], [7.412, 7.142, 5.501], [0.741, 4.31, 9.126], [2.921, 1.871, 5.423], [0.581, 1.123, 6.419], [10.968, 10.664, 0.784], [1.81, 4.234, 6.786], [6.821, 8.058, 3.074], [7.318, 2.898, 7.739], [9.25, 0.488, 5.769], [2.18, 0.514, 0.789], [4.845, 1.976, 8.198], [1.347, 8.621, 2.286], [7.43, 2.028, 4.728], [10.043, 3.511, 10.697], [7.168, 4.549, 5.21], [4.808, 8.437, 4.769], [9.337, 4.418, 8.289], [4.638, 0.157, 11.078], [0.8, 3.133, 4.958], [2.326, 6.455, 8.529], [0.024, 10.046, 5.152], [3.467, 4.176, 8.828], [7.136, 4.156, 9.981], [9.553, 0.694, 10.517], [10.425, 2.086, 8.536], [8.825, 6.26, 3.282], [10.97, 4.904, 1.192], [2.704, 7.135, 5.421], [11.086, 1.159, 3.912], [9.927, 10.592, 8.3], [3.969, 2.28, 1.473], [2.076, 5.736, 2.597], [3.153, 2.172, 10.288], [5.88, 3.478, 3.105], [3.928, 5.059, 0.809], [6.83, 0.566, 6.948], [9.735, 5.816, 10.553], [6.794, 9.888, 10.866], [5.941, 7.475, 10.04], [7.031, 10.562, 4.755], [9.686, 8.55, 6.694], [8.498, 8.006, 11.02], [7.023, 5.53, 7.658], [1.118, 2.723, 2.647], [0.8, 0.305, 9.693], [5.147, 10.142, 8.794], [6.383, 1.357, 1.692], [6.721, 0.986, 9.595], [4.501, 8.078, 7.249], [11.16, 7.678, 0.416]], "Si": [[3.549, 1.222, 0.329], [3.437, 2.538, 8.736], [1.122, 10.865, 11.138], [10.498, 0.616, 9.181], [5.197, 8.344, 3.151], [2.056, 4.93, 8.273], [5.777, 10.871, 10.044], [3.322, 6.247, 1.693], [6.403, 3.271, 4.638], [10.478, 3.605, 9.101], [1.635, 2.456, 6.311], [9.46, 9.04, 8.194], [7.187, 8.46, 10.134], [6.679, 5.805, 6.081], [7.72, 4.295, 8.492], [6.414, 1.632, 8.103], [7.66, 0.613, 5.474], [8.046, 7.43, 3.964], [10.806, 0.455, 5.33], [4.2, 7.333, 5.877], [10.342, 8.637, 5.204], [1.475, 8.258, 0.763], [9.944, 7.404, 10.584], [5.237, 2.088, 2.498]]}}, "structure_relaxed_by_dft": {"cubic_cell_side_angstrom": 11.173, "positions_angstrom": {"B": [[0.605, 2.319, 3.738], [4.183, 2.059, 4.948], [9.733, 0.116, 0.613], [10.21, 4.775, 0.119]], "Ca": [[7.916, 2.174, 0.242], [3.639, 8.223, 9.232], [1.808, 3.873, 1.053], [6.134, 9.441, 6.715], [6.984, 10.494, 2.395], [5.23, 5.306, 10.214], [2.053, 8.886, 4.289], [1.452, 5.366, 4.812], [10.795, 6.709, 2.565]], "O": [[4.589, 1.377, 3.807], [2.226, 2.051, 7.839], [10.301, 8.069, 9.133], [5.105, 5.906, 5.801], [1.813, 9.391, 10.825], [0.128, 7.423, 4.764], [5.095, 2.93, 5.53], [7.829, 8.845, 8.606], [4.82, 9.683, 2.428], [4.401, 6.999, 2.595], [2.728, 7.23, 0.481], [9.081, 8.677, 4.108], [8.805, 0.332, 1.502], [7.401, 7.137, 5.459], [0.764, 4.288, 9.143], [2.955, 1.875, 5.436], [0.59, 1.108, 6.401], [10.93, 10.608, 0.767], [1.765, 4.216, 6.781], [6.776, 8.076, 3.051], [7.333, 2.898, 7.715], [9.232, 0.46, 5.767], [2.152, 0.551, 0.783], [4.85, 1.996, 8.189], [1.331, 8.587, 2.297], [7.439, 2.004, 4.686], [10.016, 3.498, 10.676], [7.228, 4.528, 5.215], [4.764, 8.401, 4.766], [9.345, 4.437, 8.263], [4.615, 0.186, 11.055], [0.835, 3.099, 4.917], [2.289, 6.464, 8.518], [0.029, 9.996, 5.147], [3.476, 4.197, 8.773], [7.146, 4.14, 9.959], [9.512, 0.689, 10.49], [10.385, 2.087, 8.502], [8.752, 6.245, 3.202], [10.912, 4.911, 1.21], [2.699, 7.041, 5.424], [11.04, 1.137, 3.893], [9.887, 10.565, 8.265], [3.943, 2.304, 1.493], [2.058, 5.71, 2.582], [3.155, 2.217, 10.272], [5.871, 3.512, 3.116], [3.922, 5.024, 0.797], [6.816, 0.569, 6.922], [9.677, 5.807, 10.53], [6.753, 9.872, 10.862], [5.929, 7.451, 10.043], [7.008, 10.508, 4.741], [9.611, 8.523, 6.656], [8.492, 8.024, 11.006], [7.031, 5.538, 7.641], [1.069, 2.703, 2.586], [0.789, 0.307, 9.662], [5.12, 10.118, 8.775], [6.365, 1.398, 1.671], [6.716, 0.983, 9.57], [4.518, 8.001, 7.246], [11.153, 7.649, 0.392]], "Si": [[3.529, 1.253, 0.34], [3.438, 2.555, 8.713], [1.119, 10.84, 11.109], [10.456, 0.617, 9.15], [5.149, 8.331, 3.144], [2.045, 4.934, 8.258], [5.749, 10.859, 10.024], [3.321, 6.209, 1.692], [6.435, 3.269, 4.634], [10.465, 3.6, 9.083], [1.644, 2.443, 6.295], [9.416, 9.016, 8.161], [7.166, 8.451, 10.129], [6.699, 5.791, 6.057], [7.728, 4.296, 8.467], [6.415, 1.639, 8.08], [7.649, 0.593, 5.452], [8.004, 7.425, 3.912], [10.784, 0.433, 5.316], [4.196, 7.265, 5.871], [10.3, 8.603, 5.183], [1.487, 8.233, 0.771], [9.919, 7.391, 10.551], [5.228, 2.128, 2.492]]}}, "run_times": ["melt and quench on the learned potential PET-MAD-S 1.6 (with VASP's single points, to correct its pressure), 6 runs (100 to 102 atoms): 5,929 to 8,418 s each on 4 vCPUs (AMD EPYC).", "r²SCAN+rVV10 relaxation in VASP, 6 runs (100 to 102 atoms): 307 to 2,254 s each on 16 vCPUs (AMD EPYC, Intel Xeon).", "r²SCAN response to a field in VASP, 4 runs (100 to 102 atoms): 1,125 to 2,593 s each on 16 vCPUs (AMD EPYC, Intel Xeon).", "r²SCAN response to a field in VASP (again, by damped steps, as the Born charges had missed their sum rule), 2 runs (100 atoms): 2,444 to 2,653 s each on 16 vCPUs (AMD EPYC).", "r²SCAN+rVV10 force constants in VASP, 4 runs (100 to 102 atoms): 588 to 1,382 s each on 16 vCPUs (AMD EPYC).", "r²SCAN+rVV10 elastic constants in VASP, 5 runs (100 to 102 atoms): 742 to 1,072 s each on 16 vCPUs (AMD EPYC, Intel Xeon).", "HSE06 levels in VASP, 4 runs (100 to 102 atoms): 146 to 298 s each on 16 vCPUs (AMD EPYC, Intel Xeon).", "r²SCAN optical spectrum in VASP, 4 runs (100 to 102 atoms): 557 to 752 s each on 16 vCPUs (AMD EPYC, Intel Xeon).", "r²SCAN+rVV10 elastic constants in VASP, with no result: 736 s on 16 vCPUs (Intel Xeon)."]}